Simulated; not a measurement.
{"formula": "PaIBr2", "space_group": "Imm2", "property": "effective masses", "method": {"name": "r²SCAN+rVV10 without spin–orbit coupling or phonons, as the bare bands' conductivity masses, averaged over each edge's carriers at 300 K", "program": "The DFT code and BoltzTraP2 26.3.1", "known_error": "We have no test on magnets or on bands as narrow as its holes', whose masses depend strongly on the functional, and whose real carriers often hop as small polarons."}, "notes": ["A carrier's mass is the harmonic mean over directions.", "The distance to the next band is the least at one k-point, among the states within 0.1 eV of the edge.", "The moments are held in their order, which a real crystal may have lost at 300 K. Another order, even of nearly the same energy, can halve or double a heavy mass.", "Values are capped at 50 mₑ. A heavier mass is only rough, and the interpolation's noise can make it far too light.", "In reality an actinide's 5f bands are much changed by spin–orbit coupling and by correlation, which are left out, so the figures for any edge that is made of them are only a rough guide.", "The remaining notes are on the crystal's structure and ground state.", "Few compounds of Pa have been made, so a missing competing phase is likelier than usual.", "A partly filled 5f shell has several states in r²SCAN, and a calculation can end in one that is up to 0.1 eV per atom above the lowest, with another gap and another ranking of the magnetic orders.", "r²SCAN puts the filled 5f levels of protactinium too high and the empty ones too low, so the real gap may be much wider than r²SCAN's, as it was by 1.5 to 2 eV in our tests of three dioxides.", "With spin–orbit coupling a gap in r²SCAN+rVV10 is usually too narrow, so it needn't be nearer the real one than the gap without.", "r²SCAN+rVV10 can choose the wrong magnetic order, or give one to a crystal that really has none."], "caution": "Some of these results are doubtful; see the notes after them.", "structure": {"cell": {"a": 3.816, "b": 10.902, "c": 6.985}, "sites": [["Pa", "2a", 0, 0, 0], ["I", "2b", 0, 0.5, 0.1503], ["Br", "4d", 0, 0.3228, 0.6553]], "relaxed_in": "r²SCAN+rVV10", "starting_structure": "a calculated one from the Alexandria database"}, "values": {"electron_mass_mₑ": 1.7, "electron_masses_by_direction_mₑ": {"along a": 0.67, "along c": 3.5, "along b": 30}, "electron_density_of_states_mass_mₑ": 2.5, "effective_density_of_conduction_states_at_300_K_per_cm3": 1e+20, "distance_to_the_next_conduction_band_of_its_spin_eV": 0.0, "hole_mass_mₑ": 41, "hole_masses_by_direction_mₑ": {"along a": 19, "along c": "over 50", "along b": "over 50"}, "hole_density_of_states_mass_mₑ": 15, "effective_density_of_valence_states_at_300_K_per_cm3": 1.5e+21, "distance_to_the_next_valence_band_of_its_spin_eV": 0.29}, "ground_state": {"method": "r²SCAN+rVV10", "program": "dft", "energy_above_hull_meV_per_atom": 64, "magnetic_order": "antiferromagnetic"}, "notes_on_the_results": {"notes": ["Holes: 18.9 mₑ along a, 71 along c and 160 along b, with a harmonic mean of 40.9. Their density-of-states mass, with all bands and valleys, is 15.0 mₑ. At the edge's own wavevector, the next band of its spin lies 0.31 eV lower. Among the states within 0.1 eV of the edge, that vertical distance falls to about 0.29 eV.", "The gap of these bands, 0.70 eV, is well under HSE06's, 1.25, so their edges may be other states than the real ones, or have other shapes.", "The magnetic cell is twice as large as the crystal's primitive cell. That folds the bands, so the next band can be the same one, brought from another wavevector.", "The remaining notes are on the crystal's structure and ground state.", "The ground state's moments on protactinium are the spins alone, without the orbital moments that spin–orbit coupling brings. The real moments on protactinium, and their order, may be quite different, or they may vanish."]}, "run_times": {"this_property": ["r²SCAN+rVV10 single point with band energies, 6 runs (8 atoms, 144 k-points, spin-polarised): from 20 s (bands at 45 k-points) to 73 s (bands at 320 k-points) on 16 vCPUs (Intel Xeon), summing to 3.9 min.", "BoltzTraP2, band interpolation and Boltzmann transport (8 atoms, 16 bands, 421 irreducible k-points): 23 s on 4 vCPUs (AMD EPYC).", "Together these used 63 vCPU-minutes."]}}